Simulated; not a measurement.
{"formula": "GdTl", "space_group": "P4/mmm", "property": "surface energy and work function", "of": {"face": "(0 0 1)", "terminations": ["Gd, with Tl at 2.26 Å beneath it as cut", "Tl, with Gd at 2.26 Å beneath it as cut"]}, "method": {"name": "r²SCAN on a slab", "program": "dft", "known_error": "In our r²SCAN tests on four faces of Fe and Ni, work functions were 0.25 to 1.0 eV too low, and Fe's mean surface energy matched measurement; other magnets' are untested."}, "notes": ["The slab was started in the crystal's magnetic order, and no other was tried at the face.", "The surface stress is rough: in our test on one face of a metal, it went from 0.8 to 1.9 N/m with the mesh and the thickness.", "The moments are sizes, for each element's outermost atoms, however deep those lie. Each is within a sphere whose radius is about 0.4 of its atom's shortest bond, so a change in that bond at the face changes the value by that alone.", "The cut breaks 33.0 Gd–Tl (3.34 Å) bonds per nm², for the two new faces together.", "The slab's two sides differ, so its energy and stress are their means, and any pair of numbers is in the order of the terminations.", "The slab is bare and stoichiometric. A learned potential (PET-OMat, with Tb for Gd) chose its cut and starting positions, from which r²SCAN relaxed it, with its middle held. A reconstruction may have been missed, and no other thickness was tried.", "The values leave out spin–orbit coupling.", "The remaining notes are on the crystal's structure and ground state.", "r²SCAN can choose the wrong magnetic order in a metal."], "caution": "The crystal's structure or ground state is in some doubt; see the notes after the results.", "values": {"mean_surface_energy_J_per_m2": 1.21, "work_function_eV": [3.55, 3.95], "mean_tensile_surface_stress_averaged_over_directions_N_per_m": -0.1, "outer_atoms_move_out_from_slab_middle_A": [{"Gd": -0.1}, {"Tl": -0.14}], "moment_within_spheres_of_topmost_atoms_μB": [{"Gd": 7.68}, {"Gd": 7.47}], "their_moment_within_spheres_in_the_crystal_μB": [{"Gd": 7.45}, {"Gd": 7.45}]}, "structure": {"cell": {"a": 3.482, "c": 4.523}, "sites": [["Gd", "1a", 0, 0, 0], ["Tl", "1d", 0.5, 0.5, 0.5]], "relaxed_in": "r²SCAN", "starting_structure": "a calculated one from the Materials Project", "slab": {"atoms": 8, "thickness_A": 18.1, "surface_cell": {"a": 3.48, "b": 3.48, "gamma": 90.0}}}, "ground_state": {"method": "r²SCAN", "program": "dft", "energy_above_hull_meV_per_atom": 0, "magnetic_order": "antiferromagnetic"}, "notes_on_the_results": {"notes": ["Another cut of this face gives 1.41 J/m².", "The remaining notes are on the crystal's structure and ground state.", "The crystal's relaxation began in space group Pm-3m with 2 atoms in the primitive cell, and didn't keep that symmetry.", "Learned potentials relaxed some other structures of this formula and put them higher, and DFT didn't calculate them, so one may still be lower."]}, "run_times": {"this_property": ["The learned potential PET-OMat, first guess at the structure, which DFT may not use (4 atoms): 9 s on 4 vCPUs (AMD EPYC).", "The learned potential PET-OMat, screening and relaxations of candidate slabs, 4 runs (at most 96 atoms): from 15 s (1 face) to 59 s (12 faces) on 16 vCPUs, summing to 1.9 min.", "r²SCAN relaxation in a fixed cell (16 atoms, 44 k-points, spin-polarised, cell with vacuum, 5 steps): 66 s on 16 vCPUs (Intel Xeon).", "r²SCAN single point (16 atoms, 80 k-points, spin-polarised, cell with vacuum): 4 s on one H100 GPU.", "r²SCAN single point (4 atoms, 1,920 k-points, spin-polarised): 45 s on 4 vCPUs (Intel Xeon 6975P-C).", "r²SCAN relaxation in a fixed cell, 4 runs (spin-polarised, cell with vacuum): from 33 s (8 atoms, 121 k-points, 4 steps) to 2.5 min (24 atoms, 22 k-points, 5 steps) on 16 vCPUs, summing to 4.5 min.", "r²SCAN single point, 3 runs (spin-polarised): from 25 s (4 atoms, 2,048 k-points) to 75 s (8 atoms, 256 k-points, cell with vacuum) on 4 vCPUs (Intel Xeon), summing to 2.2 min.", "r²SCAN single point, 5 runs (spin-polarised): from 18 s (8 atoms, 912 k-points) to 2.4 min (24 atoms, 48 k-points, cell with vacuum) on 16 vCPUs, summing to 4.2 min.", "Together these used 3.4 vCPU-hours and 4 s of an H100.", "These runs were for 5 cuts of its faces together."]}}